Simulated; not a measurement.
{"formula": "Na2C3O2", "space_group": "C2/c", "property": "effective masses", "method": {"name": "r²SCAN without spin–orbit coupling or phonons, as the bare bands' conductivity masses, averaged over each edge's carriers at 300 K", "program": "The DFT code and BoltzTraP2 26.3.1", "known_error": "We have no test on bands as narrow as its holes', whose masses depend strongly on the functional, and whose real carriers often hop as small polarons, while in our tests the electrons' masses of 12 semiconductors were 8% off HSE06's."}, "notes": ["A carrier's mass is the harmonic mean over directions.", "The distance to the next band is the least at one k-point, among the states within 0.1 eV of the edge.", "Coordinates of k are in the reciprocal axes of the conventional cell.", "The remaining notes are on the crystal's structure and ground state.", "The gap in r²SCAN is typically 20 to 30% too narrow, by our tests."], "caution": "Some of these results are doubtful; see the notes after them.", "structure": {"cell": {"a": 9.314, "b": 7.281, "c": 6.322, "beta": 119.44}, "sites": [["Na", "8f", 0.1858, 0.1211, 0.2333], ["C", "4e", 0, 0.495, 0.25], ["C", "4e", 0, 0.6949, 0.25], ["C", "4e", 0, 0.8647, 0.25], ["O", "8f", 0.1376, 0.4147, 0.3331]], "relaxed_in": "r²SCAN", "starting_structure": "a measured one from the Crystallography Open Database"}, "values": {"electron_mass_mₑ": 2.7, "electron_masses_by_direction_mₑ": {"along b": 1.7, "along c": 2.5, "normal to the bc plane": 9.2}, "electron_density_of_states_mass_mₑ": 3.4, "effective_density_of_conduction_states_at_300_K_per_cm3": 1.6e+20, "conduction_bottom_at": "zone-boundary point k = (1, 0, 0)", "distance_to_the_next_conduction_band_eV": 0.65, "hole_mass_mₑ": 20, "hole_masses_by_direction_mₑ": {"at 3° from the normal to the bc plane": 16, "at 3° from c": 21, "along b": 24}, "hole_density_of_states_mass_mₑ": 25, "effective_density_of_valence_states_at_300_K_per_cm3": 3.2e+21, "valence_top_at": "near k = (0.59, 0, −0.2)", "distance_to_the_next_valence_band_eV": 0.0}, "ground_state": {"method": "r²SCAN", "program": "dft", "energy_above_hull_meV_per_atom": 327, "magnetic_order": "none"}, "notes_on_the_results": {"notes": ["HSE06 puts the valence top near k = (0.75, 0, −0.03), so the holes' masses may differ from these."]}, "run_times": {"this_property": ["r²SCAN single point with band energies, 5 runs (14 atoms, 48 k-points): from 6 s (bands at 88 k-points) to 15 s (bands at 320 k-points) on 16 vCPUs (AMD EPYC), summing to 48 s.", "r²SCAN single point with band energies (14 atoms, 48 k-points, bands at 1 k-point): 6 s on 4 vCPUs (AMD EPYC).", "BoltzTraP2, band interpolation and Boltzmann transport (14 atoms, 6 bands, 601 irreducible k-points): 8 s on 4 vCPUs (Intel Xeon).", "Together these used 14 vCPU-minutes."]}}